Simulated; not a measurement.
{"formula": "Li2GeO3", "space_group": "Cmc2_1", "property": "the optical frequencies, with the atoms that move in each", "method": {"name": "lattice dynamics at Γ, starting from the crystal as relaxed in AM05", "program": "VASP 6.6.1", "run_in": "AM05", "as_run": ["VASP calculated the vibrations at Γ from displacements in AM05, for the relaxed crystal."], "in_general": "The harmonic frequencies at the zone centre of the primitive cell are calculated in the ground state's own method and magnetic order, for a metal or an insulator. They leave out the longitudinal shift, anharmonicity and the rest of the zone, so they can't show that a crystal is stable. Against 15 or more crystals' measurements, r²SCAN's and HSE06's highest frequency was typically 2 or 3% off, more if soft. Our DFT code gives the force constants, or VASP the forces on displaced atoms, from which our own scripts take them. The scripts impose the crystal's symmetry and the acoustic sum rule, and find the modes."}, "notes": ["VASP calculated the vibrations at Γ from displacements in AM05, for the relaxed crystal."], "structure": {"cell": {"a": 9.658, "b": 5.498, "c": 4.874}, "sites": [["Li", "8b", 0.1755, 0.1567, 0], ["Ge", "4a", 0, 0.3221, 0.4892], ["O", "4a", 0, 0.3662, 0.8602], ["O", "8b", 0.1527, 0.1828, 0.3982]], "relaxed_in": "AM05", "starting_structure": "a measured one from the Crystallography Open Database"}, "values": {"lowest_optical_vibration_at_Γ_in_cm⁻¹": 151, "highest_vibration_at_Γ_without_the_longitudinal_shift_in_cm⁻¹": 791}, "notes_on_the_results": {"notes": ["Optical vibrations at Γ in cm⁻¹, each with the element that has the largest share of its kinetic energy: 151 (61% Ge), 167 (53% Ge), 226 (87% O), 238 (85% O), 246 (72% Ge), 255 (36% O), 278 (53% O), 284 (61% O), 292 (77% O), 311 (54% O), 325 (68% Li), 345 (88% Li), 346 (66% Li), 351 (59% O), 374 (74% O), 383 (64% O), 391 (72% O), 413 (74% Li), 429 (78% Li), 436 (85% Li), 470 (53% Li), 471 (73% Li), 476 (56% O), 477 (91% Li), 477 (91% Li), 480 (78% Li), 542 (79% O), 651 (94% O), 692 (89% O), 774 (97% O), 790 (79% O), 790 (79% O), 791 (91% O). In a polar crystal these are the transverse frequencies.", "Each element's frequency in cm⁻¹, if one of its atoms moved in every primitive cell, all in step, with the other atoms held, as a root mean square over sites and directions: Li 400, Ge 352 and O 496. The root mean square of all the frequencies at Γ, with the three acoustic ones as zero, is 444 cm⁻¹."]}, "run_times": {"this_calculation": ["VASP, AM05 forces in one displaced cell for Γ phonons, 20 runs (12 atoms, 72 k-points): 55 s to 2.3 min each on 16 vCPUs, summing to 27 min."]}}